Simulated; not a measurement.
{"formula": "MgCd4Se5", "space_group": "R3m", "property": "Seebeck coefficient against doping and temperature", "of": {"carriers": "holes"}, "method": {"name": "Boltzmann equation at a constant relaxation time, on HSE06's bands with spin–orbit coupling, as our own script fitted them to its levels and r²SCAN's", "program": "The DFT code and BoltzTraP2 26.3.1", "known_error": "In our only tests with gaps over 1 eV in r²SCAN, on three oxides and TiCoSb, whose gaps reach 2.2 eV, it fell short of all 14 measured coefficients, typically by a third. Our checks add no k-points between the lines that a note describes, so a value can occasionally be off by several times what they show, above all where many bands cross near an edge, as in a supercell."}, "notes": ["Each mass is that of one parabolic band with as many holes and the same conductivity or Seebeck coefficient.", "The values without an axis are for grains of all orientations side by side.", "While one sign of carrier conducts, the coefficient depends on how the relaxation time changes with energy, and not on its length. The second set of values has scattering in proportion to the density of states, which in doped crystals missed measurements by more, nearly always falling short, and sometimes had the wrong sign.", "Doping only moves the Fermi level in the static crystal's bands, which is crude at 10²¹ per cm³. Phonon drag and polarons are left out, and whether the crystal can be so doped or so heated isn't calculated.", "The remaining notes are on the crystal's structure and ground state.", "The gap in r²SCAN+rVV10 is typically 20 to 30% too narrow, by our tests."], "values": {"net_doping_per_cm3": [1e+18, 1e+19, 1e+20, 1e+21], "seebeck_coefficient_microvolt_per_K": {"300 K": [451, 259, 110, 43], "600 K": [571, 375, 198, 86], "900 K": [649, 452, 265, 125]}, "seebeck_coefficient_with_scattering_by_density_of_states_microvolt_per_K": {"300 K": [390, 199, 57, 19], "600 K": [494, 298, 123, 36], "900 K": [560, 363, 178, 56]}, "seebeck_coefficient_by_axis_microvolt_per_K": {"a": {"300 K": [447, 254, 104, 40], "600 K": [565, 370, 194, 82], "900 K": [644, 447, 260, 121]}, "c": {"300 K": [567, 376, 167, 66], "600 K": [633, 434, 233, 115], "900 K": [694, 496, 301, 152]}}, "conductivity_over_relaxation_time_1e18_per_ohm_m_s": {"300 K": [0.037, 0.35, 2.7, 20], "600 K": [0.027, 0.27, 2.4, 19], "900 K": [0.023, 0.23, 2.2, 19]}, "conductivity_over_relaxation_time_by_axis_1e18_per_ohm_m_s": {"a": {"300 K": [0.053, 0.5, 3.7, 26], "600 K": [0.038, 0.37, 3.3, 26], "900 K": [0.032, 0.32, 3.0, 25]}, "c": {"300 K": [0.0041, 0.043, 0.69, 6.6], "600 K": [0.0063, 0.063, 0.7, 7.2], "900 K": [0.0069, 0.069, 0.71, 7.6]}}, "undoped_seebeck_coefficient_microvolt_per_K": {"900 K": -728}, "undoped_seebeck_coefficient_with_scattering_by_density_of_states_microvolt_per_K": {"900 K": -923}, "undoped_seebeck_coefficient_by_axis_microvolt_per_K": {"a": {"900 K": -658}, "c": {"900 K": -900}}, "undoped_conductivity_over_relaxation_time_1e18_per_ohm_m_s": {"900 K": 0.00016}, "undoped_conductivity_over_relaxation_time_by_axis_1e18_per_ohm_m_s": {"a": {"900 K": 0.00017}, "c": {"900 K": 0.00014}}, "undoped_carriers_of_each_sign_per_cm3": {"900 K": 790000000000000.0}, "fermi_level_below_the_valence_band_top_eV": {"300 K": [-0.08, -0.01, 0.08, 0.3], "600 K": [-0.22, -0.09, 0.04, 0.28], "900 K": [-0.38, -0.2, -0.01, 0.26]}, "conductivity_mass_in_electron_masses": {"300 K": [0.77, 0.8, 1.0, 1.4], "600 K": [1.0, 1.0, 1.2, 1.4], "900 K": [1.2, 1.2, 1.3, 1.5]}, "seebeck_mass_in_electron_masses": {"300 K": [0.72, 0.73, 0.87, 1.4], "600 K": [0.91, 0.92, 1.0, 1.5], "900 K": [1.1, 1.1, 1.2, 1.6]}, "highest_power_factor_over_relaxation_time_1e10_W_per_m_K2_s": {"300 K": 3.8, "600 K": 14, "900 K": 30}, "doping_at_that_power_factor_per_cm3": {"300 K": 7e+20, "600 K": 1e+21, "900 K": 1e+21}, "seebeck_coefficient_at_that_power_factor_microvolt_per_K": {"300 K": 51, "600 K": 86, "900 K": 125}, "with_a_coefficient_of_at_least_100_microvolt_per_K": {"highest_power_factor_over_relaxation_time_1e10_W_per_m_K2_s": {"300 K": 3.3, "600 K": 14}, "doping_at_that_power_factor_per_cm3": {"300 K": 1e+20, "600 K": 7e+20}, "seebeck_coefficient_at_that_power_factor_microvolt_per_K": {"300 K": 102, "600 K": 101}}, "gap_of_these_bands_eV": 1.64}, "structure": {"cell": {"a": 4.292, "c": 52.504}, "sites": [["Mg", "3a", 0, 0, 0], ["Cd", "3a", 0, 0, 0.1998], ["Cd", "3a", 0, 0, 0.3982], ["Cd", "3a", 0, 0, 0.6005], ["Cd", "3a", 0, 0, 0.7991], ["Se", "3a", 0, 0, 0.1495], ["Se", "3a", 0, 0, 0.3478], ["Se", "3a", 0, 0, 0.5503], ["Se", "3a", 0, 0, 0.7488], ["Se", "3a", 0, 0, 0.9512]], "relaxed_in": "r²SCAN+rVV10", "starting_structure": "a calculated one from the Alexandria database"}, "ground_state": {"method": "r²SCAN+rVV10", "program": "dft", "energy_above_hull_meV_per_atom": 7, "magnetic_order": "none"}, "notes_on_the_results": {"notes": ["The bands are r²SCAN's, corrected by a fit to HSE06's own levels at 34 k-points. Near the edges the fit misses a point that is left out of it by about 2 meV, on average.", "The bands have a gap of 1.64 eV, against a gap of 1.22 eV in r²SCAN with spin–orbit coupling.", "The sums count the calculated bands' states within 1.2 eV of the band edges, with BoltzTraP2's limit on the Fermi function's argument (fd._FD_XMAX) set to 60. For the second set, our script finds the mean squared velocity at each energy in bins of 0.005 meV, on up to eight randomly shifted k-meshes.", "BoltzTraP2 interpolated the bands from 424 k-points that symmetry leaves distinct, and misses further points near the edges by about 1 meV. The crystal's lattice planes lie up to 17.5 Å apart, so each k-point near a band edge was put on a line of 16 across the zone, at right angles to those planes. As a check, the sums were repeated with lines of half as many, and with a Fourier series that is smoother from one line to the next, each time with other random shifts. That changes the given tables of Seebeck coefficients and conductivities by 3% or less, with a coefficient's size taken as at least 86 μV/K and at most 500.", "The undoped values hang on the gap, and the coefficient above all on the assumption that electrons and holes have the same relaxation time. At 900 K they hold only for a perfect crystal, since a real one's defects can outnumber so few carriers. At 300 and 600 K so few carriers cross the gap that they aren't given.", "The highest power factor is sought among the dopings of 10¹⁷ to 10²¹ per cm³ that give the coefficient the carriers' own sign, and leave the Fermi level within 0.5 eV of the gap. At 600 and 900 K it is still rising at one of those limits. At 300 and 600 K its coefficient is under 100 μV/K in size, so the carriers' own conduction of heat would leave a poor thermoelectric."]}, "run_times": {"this_property": ["r²SCAN single point, 2 runs (10 atoms): 8 s (49 k-points) and 16 s (169 k-points) on 4 vCPUs (AMD EPYC).", "r²SCAN single point with band energies, 2 runs (10 atoms, 49 k-points): 11 s (bands at 3 k-points) and 13 s (bands at 28 k-points) on 4 vCPUs (AMD EPYC).", "r²SCAN+SOC single point with band energies, 9 runs (10 atoms, 49 k-points): from 14 s (bands at 4 k-points) to 2.1 min (bands at 92 k-points) on 16 vCPUs, summing to 9.5 min.", "r²SCAN+SOC single point with band energies (10 atoms, 49 k-points, bands at 3 k-points): 40 s on 4 vCPUs (AMD EPYC).", "Gaussian-process model of a hybrid's correction to the bands, 3 runs: 1 to 2 s each on 4 vCPUs (AMD EPYC), summing to 4 s.", "HSE06+SOC single point with band energies, 3 runs (10 atoms, 16 k-points, light settings): from 2.1 min (bands at 9 k-points) to 2.4 min (bands at 12 k-points) on 32 vCPUs (AMD EPYC), summing to 6.8 min.", "BoltzTraP2, band interpolation and Boltzmann transport, 3 runs (10 atoms, 26 bands): from 46 s to 61 s (both of those: 424 irreducible k-points) on 4 vCPUs (AMD EPYC), summing to 2.6 min.", "Together these used 6.4 vCPU-hours."]}}